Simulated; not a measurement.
{"formula": "NaBNH5", "space_group": "Pbca", "property": "electric field gradients and quadrupole couplings", "method": {"name": "r²SCAN+rVV10", "program": "dft", "known_error": "In our tests on 74 crystals, 83 quadrupole couplings of various elements lay typically 10% from the measured ones, and within 25% four times in five, though small ones can be far off."}, "notes": ["The gradients are for atoms at rest. Vzz is the tensor's principal value of largest size. A coupling is the size of eQVzz/h, for the isotope's tabulated quadrupole moment Q (Stone, IAEA, INDC(NDS)-0833, 2021). A site's number counts its element's sites in the structure's order.", "Our tests had no ²H, and no ¹⁴N in a molecule. Where water or a CH₃, NH₃ or NH₄ group turns, a measured coupling is an average, and can be far smaller.", "The remaining notes are on the crystal's structure and ground state.", "The gap in r²SCAN+rVV10 is typically 20 to 30% too narrow, by our tests."], "caution": "Some of these results are doubtful; see the notes after them.", "values": {"sites": {"Na": {"Vzz_1e21_V_per_m2": -1.13, "asymmetry": 0.52, "isotope": "23Na", "quadrupole_coupling_size_MHz": 2.84, "highest_NQR_line_MHz": 1.48}, "B": {"Vzz_1e21_V_per_m2": -0.175, "asymmetry": 0.9, "Vzz_axis": "at 34° to the line to its nearest atom, an H", "isotope": "11B", "quadrupole_coupling_size_MHz": 0.171, "highest_NQR_line_MHz": 0.097}, "N": {"Vzz_1e21_V_per_m2": -7.78, "asymmetry": 0.36, "isotope": "14N", "quadrupole_coupling_size_MHz": 3.85, "highest_NQR_line_MHz": 3.23}, "H1": {"Vzz_1e21_V_per_m2": 1.63, "asymmetry": 0.03, "isotope": "2H", "quadrupole_coupling_size_MHz": 0.112, "highest_NQR_line_MHz": 0.085}, "H2": {"Vzz_1e21_V_per_m2": 1.64, "asymmetry": 0.07, "isotope": "2H", "quadrupole_coupling_size_MHz": 0.113, "highest_NQR_line_MHz": 0.087}, "H3": {"Vzz_1e21_V_per_m2": 1.52, "asymmetry": 0.06, "isotope": "2H", "quadrupole_coupling_size_MHz": 0.105, "highest_NQR_line_MHz": 0.08}, "H4": {"Vzz_1e21_V_per_m2": 3.77, "asymmetry": 0.11, "isotope": "2H", "quadrupole_coupling_size_MHz": 0.261, "highest_NQR_line_MHz": 0.203}, "H5": {"Vzz_1e21_V_per_m2": 3.73, "asymmetry": 0.13, "isotope": "2H", "quadrupole_coupling_size_MHz": 0.258, "highest_NQR_line_MHz": 0.202}}}, "structure": {"cell": {"a": 5.531, "b": 7.218, "c": 14.15}, "sites": [["Na", "8c", 0.0791, 0.0403, 0.1679], ["B", "8c", 0.053, 0.5914, 0.8577], ["N", "8c", 0.236, 0.0756, 0.9275], ["H", "8c", 0.006, 0.5648, 0.1701], ["H", "8c", 0.116, 0.6832, 0.788], ["H", "8c", 0.1345, 0.1658, 0.6106], ["H", "8c", 0.1819, 0.2013, 0.9518], ["H", "8c", 0.22, 0.5013, 0.9859]], "relaxed_in": "r²SCAN+rVV10", "starting_structure": "a measured one from the Crystallography Open Database"}, "ground_state": {"method": "r²SCAN+rVV10", "program": "dft", "energy_above_hull_meV_per_atom": 36, "magnetic_order": "none"}, "notes_on_the_results": {"notes": ["By Löwdin's projections, B's p orbital along the axis of Vzz holds 0.93 electrons, and the two across it 0.83 each on average. These counts move charge from anions to cations, so they compare only between sites with like neighbours, and to about 0.03 electron. In our tests an imbalance of under 0.2 electron followed the gradient poorly.", "Where the asymmetry is near 1, Vzz's sign and axis say little.", "The remaining notes are on the crystal's structure and ground state.", "Its volume ends 7% smaller than in the measured structure from which it began. The calculation leaves out thermal and zero-point expansion."]}, "run_times": {"this_property": ["r²SCAN+rVV10 single point with electric field gradients (64 atoms, 105 k-points): 10 s on 16 vCPUs (AMD EPYC).", "r²SCAN+rVV10 single point (64 atoms, 105 k-points): 23 s on 16 vCPUs (AMD EPYC).", "Together these used 8.8 vCPU-minutes."]}}